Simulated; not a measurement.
{"formula": "NaBa3NpO6", "space_group": "R-3c", "property": "effective masses", "method": {"name": "r²SCAN without spin–orbit coupling or phonons, as the bare bands' conductivity masses, averaged over each edge's carriers at 300 K", "program": "The DFT code and BoltzTraP2 26.3.1"}, "notes": ["A carrier's mass is the harmonic mean over directions.", "The distance to the next band is the least at one k-point, among the states within 0.1 eV of the edge.", "The masses are averaged over magnetic domains.", "A density-of-states mass is that of one band with both spins which would hold as many carriers.", "The moments are held in their order, which a real crystal may have lost at 300 K. Another order, even of nearly the same energy, can halve or double a heavy mass.", "In reality an actinide's 5f bands are much changed by spin–orbit coupling and by correlation, which are left out, so the figures for any edge that is made of them are only a rough guide.", "Coordinates of k are in the reciprocal axes of the conventional cell.", "The remaining notes are on the crystal's structure and ground state.", "A partly filled 5f shell has several states in r²SCAN, and a calculation can end in one that is up to 0.1 eV per atom above the lowest, with another gap and another ranking of the magnetic orders.", "The ground state's moments on neptunium are the spins alone, without the orbital moments that spin–orbit coupling brings. The real moments on neptunium, and their order, may be quite different, or they may vanish.", "r²SCAN puts the filled 5f levels of neptunium too high and the empty ones too low, so the real gap may be much wider than r²SCAN's, as it was by 1.5 to 2 eV in our tests of three dioxides.", "With spin–orbit coupling a gap in r²SCAN is usually too narrow, so it needn't be nearer the real one than the gap without.", "r²SCAN can choose the wrong magnetic order, or give one to a crystal that really has none."], "caution": "Some of these results are doubtful; see the notes after them.", "structure": {"cell": {"a": 10.573, "c": 12.151}, "sites": [["Na", "6a", 0, 0, 0.25], ["Ba", "18e", 0.347, 0, 0.25], ["Np", "6b", 0, 0, 0], ["O", "36f", 0.0265, 0.1784, 0.3981]], "relaxed_in": "r²SCAN", "starting_structure": "a guess, made by putting other elements into another crystal's structure, and relaxing or resizing it with learned potentials"}, "values": {"electron_mass_mₑ": 20, "electron_masses_by_direction_mₑ": {"in the ab plane": 30, "along c": 12}, "electron_density_of_states_mass_mₑ": 8.9, "effective_density_of_conduction_states_at_300_K_per_cm3": 6.7e+20, "conduction_bottom_at": "zone-boundary point k = (0.5, 0.5, 0)", "distance_to_the_next_conduction_band_of_its_spin_eV": 0.0, "distance_to_the_conduction_bottom_of_the_other_spin_eV": 0.48, "hole_mass_mₑ": 15, "hole_masses_by_direction_mₑ": {"in the ab plane": 24, "along c": 8.8}, "hole_density_of_states_mass_mₑ": 9.3, "effective_density_of_valence_states_at_300_K_per_cm3": 7.2e+20, "valence_top_at": "zone-boundary point k = (0.5, 0.5, 0)", "distance_to_the_next_valence_band_of_its_spin_eV": 0.0, "distance_to_the_valence_top_of_the_other_spin_eV": 2.2}, "ground_state": {"method": "r²SCAN", "program": "dft", "energy_above_hull_meV_per_atom": 0, "magnetic_order": "ferromagnetic", "kind_of_order_is_decided_in_this_method": false}, "notes_on_the_results": {"notes": ["HSE06 puts a band edge in another valley, so the masses may differ from these.", "The gap of these bands, 1.07 eV, is well under HSE06's, 3.09, so their edges may be other states than the real ones, or have other shapes.", "The remaining notes are on the crystal's structure and ground state.", "The magnetic order is undecided, since the lowest states are too close to rank with confidence.", "A distortion to a lower symmetry strains the crystal by up to 0.2% and shifts atoms by up to 0.02 Å, which is averaged out in the structure that is given."], "on_the_method": {"known_error": "We have no test on magnets or on bands as narrow as its electrons' and holes', whose masses depend strongly on the functional, and whose real carriers often hop as small polarons."}}, "run_times": {"this_property": ["r²SCAN single point with band energies, 5 runs (22 atoms, 108 k-points, spin-polarised): from 79 s (bands at 44 k-points) to 4.0 min (bands at 320 k-points) on 16 vCPUs (Intel Xeon), summing to 13 min.", "BoltzTraP2, band interpolation and Boltzmann transport (22 atoms, 11 bands, 351 irreducible k-points): 6 s on 4 vCPUs (AMD EPYC).", "Together these used 3.4 vCPU-hours."]}}